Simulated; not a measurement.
{"formula": "ZrOTe", "space_group": "P4/nmm", "property": "point defect", "of": {"defect": "Pm on Zr's site"}, "method": {"name": "r²SCAN+rVV10 supercell at one k-point, searched from several starting structures in PBEsol, corrected for its size, and set against HSE06's band edges, with the 4f electrons of Pm held in the core, as many as Pm³⁺ has", "program": "VASP 6.6.1, with our DFT code for the band edges and the permittivity, and pydefect 0.10.1 for the correction", "known_error": "This sort of defect wasn't checked systematically, but donors' levels deeper than 0.1 eV were 0.4 eV from measured ones on average, and anion vacancies' 0.6 eV; any level at which the 4f shell of Pm gains or loses an electron is missing, and so is any charge that needs one; formation energies were 0.5 eV off for Schottky and Frenkel pairs, nearly all in halides, and a like calculation of neutral oxygen vacancies was 0.8 eV off."}, "notes": ["Charges from +1 to −1 were calculated, in a supercell of 48 atoms whose images lie 10.3 Å apart. There, at one mean-value k-point, away from Γ, VASP relaxed seven defect structures with PBEsol, and then, with r²SCAN+rVV10, the best at each charge that the defect held. A relaxation stops, often at its first step in the second functional, once it is predicted to gain under 4 meV more in the first or 8 meV in the second, and that gain is counted. One that runs out of steps may have up to 50 meV left. The size correction (after Kumagai and Oba) uses a static permittivity of 11 to 24 by axis.", "The 4f electrons of Pm are held in the core, so any band edge, level or trapping that they would bring is left out.", "Only the nearest neighbours are listed, so longer bonds may be left out.", "The remaining notes are on the crystal's structure and ground state.", "With spin–orbit coupling a gap in r²SCAN+rVV10 is usually too narrow, so it needn't be nearer the real one than the gap without."], "caution": "The crystal's structure or ground state is in some doubt; see the notes after the results.", "values": {"host_band_gap_eV": 1.29, "stable_charges": [0, -1], "transition_levels": [{"charges": "0/-1", "above_valence_band_eV": 0.02, "below_conduction_band_eV": 1.27, "kind": "shallow acceptor"}], "formation_energy_with_fermi_level_at_valence_band_top_eV": {"0": 1.0, "-1": 1.02}, "formation_energy_with_fermi_level_in_mid_gap_eV": 0.37, "growth_for_these_energies": {"favours_the_defect": "most", "chemical_potentials_from_elements_at_0_K_eV": {"Pm": -4.0, "Zr": -2.74}, "in_equilibrium_with": ["the phases into which the crystal would decompose, in its place", "solid ZrTe₂ from the Materials Project", "solid Pm₂Te₅ (structure by analogy)", "solid Pm₂Te₃ (structure by analogy)"]}}, "structure": {"origin_choice": 2, "cell": {"a": 3.646, "c": 8.987}, "sites": [["Zr", "2c", 0.25, 0.25, 0.1334], ["O", "2a", 0.75, 0.25, 0], ["Te", "2c", 0.25, 0.25, 0.6818]], "relaxed_in": "r²SCAN+rVV10", "starting_structure": "a calculated one from the Alexandria database"}, "ground_state": {"method": "r²SCAN+rVV10", "program": "our DFT code", "energy_above_hull_meV_per_atom": 21, "magnetic_order": "none"}, "notes_on_the_results": {"notes": ["Aligned by the mean electrostatic potential, HSE06's valence-band top lies 0.21 eV below r²SCAN+rVV10's, and its conduction-band bottom 0.25 eV above r²SCAN+rVV10's, whose gap is 0.84 eV with the supercell's settings. These values leave out spin–orbit coupling, which narrows the ground state's gap by 0.23 eV. Unless it is said below, a deep level stays put while those edges move, so its depth changes by that edge's shift.", "The level (0/−1) is shallow: no deeper state of its hole was found by a search that began in PBEsol, and a hydrogen-like model with a calculated band mass of 0.44 free-electron masses binds it by roughly 0.018 eV.", "At a charge of −1, it has 4 O at 2.38 Å and 4 Te at 3.13 Å, where Zr had 4 O at 2.18 Å and 4 Te at 3.07 Å.", "These energies put the crystal 21 meV per atom above its competing phases of other formulas, which is within the functional's error, so it is taken as level with them, which narrows the chemical potentials' range or fixes them.", "O₂ is taken as no richer than at 1000 K and 1 bar, and all else is at 0 K. With the Fermi level less than 0.27 eV below the conduction-band bottom its energy is below zero, so it would form until it had pushed the Fermi level back.", "The remaining notes are on the crystal's structure and ground state.", "At its size, the gap in r²SCAN+rVV10 is typically 20 to 40% too narrow, by our tests, and can be under half the real one."]}, "run_times": {"this_property": ["Our DFT code, r²SCAN single point, 2 runs (6 atoms): 6 s (100 k-points) and 6 s (294 k-points) on 4 vCPUs (AMD EPYC).", "Our DFT code, r²SCAN single point with band energies, 2 runs (6 atoms, 196 k-points): 7 s (bands at 17 k-points) and 11 s (bands at 123 k-points) on 4 vCPUs (AMD EPYC).", "Our DFT code, HSE06 single point with band energies (6 atoms, 128 k-points, bands at 2 k-points): 37 s on 16 vCPUs (Intel Xeon).", "Our DFT code, r²SCAN single point with band energies (6 atoms, 144 k-points, bands at 4 k-points): 7 s on 4 vCPUs (Intel Xeon).", "Our DFT code, r²SCAN DFPT Γ-point phonons, permittivity and Born charges with their ground state (6 atoms, 196 k-points, 1,176-point k-mesh for the density and further k-points of its own for the field's response): 56 s on 16 vCPUs (Intel Xeon).", "pydefect, finite-size charge corrections, 6 runs: 2 s each on 4 vCPUs, summing to 12 s.", "Its runs, timed or not, include those on the perfect crystal, and any on an element, but not those behind its hull of competing phases."]}}